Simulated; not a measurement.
{"formula": "Y2RhPtGa4", "space_group": "Amm2", "property": "relaxed structure and formation energy", "method": {"name": "r²SCAN", "program": "dft", "known_error": "On alloys and other crystals with few anions or none in our tests, it missed measured formation enthalpies by 0.05 eV per atom and volumes by 1.5% on average. Its competing phases and elements may have used any of our builds. Put on one zero, their energies agreed within 0.13 meV per atom in nine of ten, but about one magnetic run in fifty ended in another state."}, "notes": ["A learned potential took the relaxation's first steps, and DFT finished it. No distortion of lower symmetry was looked for, except any that an order of spins or orbitals brings, so the crystal may be unstable against one.", "The values with spin–orbit coupling rest on a further run, with no atom moved. All the others leave it out.", "The hull is built from a list of measured and predicted phases of these elements, in the same method. Most of those were relaxed by a learned potential and then loosely by DFT, which in a few left the potential's cell as it was.", "In our tests the cohesive energies of 22 transition metals missed by 0.4 eV per atom on average, and a compound carries its elements' errors in proportion.", "The states at the Fermi level are averaged over about 0.1 eV.", "A label such as Y1 counts that element's sites, in the structure's order.", "The formation energy is relative to hcp Y (ferromagnetic in r²SCAN, unlike the real metal; the moments lower that metal by about 40 meV per Y atom), fcc Rh, fcc Pt and α-Ga.", "Our list of phases has no other structure of this formula, so none was compared."], "values": {"formation_energy_eV_per_atom": -0.931, "energy_above_hull_meV_per_atom": 23, "cohesive_energy_eV_per_atom": 4.77, "band_gap_eV": 0.0, "states_at_fermi_level_per_eV_per_atom": 0.49, "unenhanced_sommerfeld_coefficient_mJ_per_K2_per_mol_of_atoms": 1.17, "density_g_per_cm3": 8.59, "volume_Å3_per_atom": 18.23, "magnetic_order": "none", "formation_energy_with_spin_orbit_eV_per_atom": -0.927, "band_gap_with_spin_orbit_eV": 0.0, "states_at_fermi_level_with_spin_orbit_per_eV_per_atom": 0.5, "dimensions_of_bonding": 3, "is_polar": true, "nearest_neighbours_Å": {"Ga–Ga": 2.57, "Rh–Ga": 2.59, "Pt–Ga": 2.62, "Y–Rh": 2.9, "Y–Pt": 2.92}, "neighbours": {"Y1": "3 Rh (1 at 2.90 and 2 at 3.07 Å), 10 Ga (4 at 3.00, 2 at 3.17 and 4 at 3.33 Å), 2 Pt at 3.55 Å and 2 Y at 3.72 Å", "Y2": "3 Pt (1 at 2.92 and 2 at 3.05 Å), 10 Ga (4 at 3.02, 2 at 3.15 and 4 at 3.36 Å), 2 Rh at 3.54 Å and 2 Y at 3.72 Å", "Rh": "6 Ga (2 at 2.59 and 4 at 2.62 Å) and 3 Y (1 at 2.90 and 2 at 3.07 Å)", "Pt": "6 Ga (2 at 2.62 and 4 at 2.63 Å) and 3 Y (1 at 2.92 and 2 at 3.05 Å)", "Ga1": "2 Ga at 2.57 and 2.81 Å, 2 Rh at 2.62 Å, 1 Pt at 2.62 Å and 5 Y (2 at 3.02, 1 at 3.17 and 2 at 3.33 Å) [2 more Ga at 3.28 Å]", "Ga2": "1 Rh at 2.59 Å, 2 Ga at 2.63 and 2.81 Å, 2 Pt at 2.63 Å and 5 Y (2 at 3.00, 1 at 3.15 and 2 at 3.36 Å) [2 more Ga at 3.28 Å]"}, "lowest_mixture_of_other_formulas": [{"formula": "YPtGa", "space_group": "Pnma", "share_of_atoms": 0.375, "formation_energy_eV_per_atom": -1.203, "structure_is_from": "the Materials Project"}, {"formula": "Y2Rh3Ga9", "space_group": "Cmcm", "share_of_atoms": 0.292, "formation_energy_eV_per_atom": -0.766, "structure_is_from": "the Materials Project"}, {"formula": "Y2Rh3Ga5", "space_group": "Ibam", "share_of_atoms": 0.208, "formation_energy_eV_per_atom": -0.876, "structure_is_from": "OQMD"}, {"formula": "YGa2", "space_group": "P6/mmm", "share_of_atoms": 0.125, "formation_energy_eV_per_atom": -0.773, "structure_is_from": "the Materials Project"}], "energy_above_that_mixture_meV_per_atom": 23}, "structure": {"cell": {"a": 6.648, "b": 4.327, "c": 10.141}, "sites": [["Y", "2a", 0, 0, 0], ["Y", "2b", 0.5, 0, 0.1652], ["Rh", "2a", 0, 0, 0.2856], ["Pt", "2b", 0.5, 0, 0.8773], ["Ga", "4c", 0.1932, 0, 0.7144], ["Ga", "4c", 0.3024, 0, 0.4471]], "relaxed_in": "r²SCAN", "before_relaxation": {"source": "a calculated one from the Open Quantum Materials Database", "space_group": "Amm2", "cell": {"a": 6.793, "b": 4.291, "c": 10.219}, "sites": [["Y", "2a", 0, 0, 0], ["Y", "2b", 0.5, 0, 0.1552], ["Rh", "2a", 0, 0, 0.285], ["Pt", "2b", 0.5, 0, 0.8677], ["Ga", "4c", 0.1936, 0, 0.7119], ["Ga", "4c", 0.3015, 0, 0.4408]]}}, "notes_on_the_results": {"notes": ["No lower state came from starting with parallel spins."]}, "run_times": {"relaxation_and_ground_state": ["The learned potential PET-MAD, first guess at the structure, which DFT may not use (8 atoms): 17 s on 4 vCPUs (AMD EPYC).", "r²SCAN single point, 5 runs (8 atoms): from 13 s (240 k-points, light settings) to 32 s (600 k-points) on 4 vCPUs (AMD EPYC), summing to 1.7 min.", "r²SCAN relaxation, 2 runs (8 atoms): 14 s (300 k-points, 6 steps) and 19 s (600 k-points, 5 steps) on 16 vCPUs (AMD EPYC).", "r²SCAN single point with band energies (8 atoms, 288 k-points, bands at 262 k-points): 15 s on 16 vCPUs (AMD EPYC).", "r²SCAN single point with density of states (8 atoms, 144 k-points, 1,152-point k-mesh for the density of states): 29 s on 4 vCPUs (AMD EPYC).", "r²SCAN+SOC single point with density of states (8 atoms, 144 k-points, 1,152-point k-mesh for the density of states): 32 s on 16 vCPUs (AMD EPYC).", "Together these used 31 vCPU-minutes."]}}